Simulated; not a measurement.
{"formula": "C32H26CrN6S8", "space_group": "P-1", "property": "electric field gradients and quadrupole couplings", "method": {"name": "r²SCAN+rVV10", "program": "dft", "known_error": "In our tests on 74 crystals, none a known magnet or with a U, 83 quadrupole couplings lay typically 10% from the measured ones, but small ones can be far off, and in four salts with nearly degenerate d orbitals Fe's Mössbauer splittings were mostly 1.6 to 3 times too large."}, "notes": ["The gradients are for atoms at rest. Vzz is the tensor's principal value of largest size. A coupling is the size of eQVzz/h, for the isotope's tabulated quadrupole moment Q (Stone, IAEA, INDC(NDS)-0833, 2021). A site's number counts its element's sites in the structure's order.", "The gradients are those of the magnetic state, whose order, uneven filling of the orbitals or slight distortion can give a site a gradient or an asymmetry that the structure's symmetry forbids. Where it makes a site's atoms differ, the largest is given. An NQR line leaves out the hyperfine field of that order, which would split it.", "Our tests had no ²H, and no ¹⁴N in a molecule. Where water or a CH₃, NH₃ or NH₄ group turns, a measured coupling is an average, and can be far smaller.", "The remaining notes are on the crystal's structure and ground state.", "Without a U, the gap in r²SCAN+rVV10 of a compound with moments on an open d shell can be several times too narrow.", "r²SCAN+rVV10 can choose the wrong magnetic order, or give one to a crystal that really has none."], "caution": "The crystal's structure or ground state is in some doubt; see the notes after the results.", "structure": {"cell": {"a": 8.138, "b": 10.151, "c": 10.911, "alpha": 90.84, "beta": 90.72, "gamma": 74.12}, "sites": [["N", "2i", 0.0936, 0.1081, 0.8849], ["N", "2i", 0.165, 0.8176, 0.935], ["N", "2i", 0.1723, 0.0135, 0.1248], ["H", "2i", 0.0304, 0.2772, 0.0647], ["H", "2i", 0.0775, 0.1814, 0.3141], ["H", "2i", 0.0831, 0.3501, 0.3501], ["H", "2i", 0.0494, 0.9744, 0.632], ["H", "2i", 0.1318, 0.2244, 0.4646], ["H", "2i", 0.1531, 0.4952, 0.8677], ["H", "2i", 0.1383, 0.4664, 0.1883], ["H", "2i", 0.2048, 0.9969, 0.5273], ["H", "2i", 0.2596, 0.9645, 0.6825], ["H", "2i", 0.2484, 0.6659, 0.2238], ["H", "2i", 0.3337, 0.241, 0.1256], ["H", "2i", 0.3719, 0.8965, 0.9298], ["H", "2i", 0.4453, 0.3506, 0.8066], ["Cr", "1a", 0, 0, 0], ["C", "2i", 0.0497, 0.2607, 0.385], ["C", "2i", 0.1042, 0.7061, 0.9174], ["C", "2i", 0.1049, 0.1879, 0.8104], ["C", "2i", 0.1343, 0.7041, 0.581], ["C", "2i", 0.1837, 0.9397, 0.607], ["C", "2i", 0.2059, 0.5816, 0.8808], ["C", "2i", 0.2354, 0.7903, 0.579], ["C", "2i", 0.2855, 0.9904, 0.1971], ["C", "2i", 0.2733, 0.4546, 0.175], ["C", "2i", 0.3287, 0.8053, 0.9155], ["C", "2i", 0.3362, 0.5698, 0.1949], ["C", "2i", 0.3811, 0.5646, 0.8597], ["C", "2i", 0.3804, 0.3306, 0.1398], ["C", "2i", 0.4311, 0.5543, 0.5166], ["C", "2i", 0.4444, 0.6813, 0.8781], ["C", "2i", 0.4942, 0.4389, 0.8221], ["S", "2i", 0.1232, 0.2948, 0.7078], ["S", "2i", 0.2302, 0.5356, 0.5392], ["S", "2i", 0.4391, 0.9617, 0.2955], ["S", "2i", 0.4469, 0.7183, 0.5382]], "relaxed_in": "r²SCAN+rVV10", "starting_structure": "a measured one from the Crystallography Open Database"}, "values": {"sites": {"N1": {"Vzz_1e21_V_per_m2": -1.76, "asymmetry": 0.05, "Vzz_axis": "towards a neighbouring C", "isotope": "14N", "quadrupole_coupling_size_MHz": 0.869, "highest_NQR_line_MHz": 0.661}, "N2": {"Vzz_1e21_V_per_m2": -5.62, "asymmetry": 0.04, "Vzz_axis": "at 58° to its shortest bond (to C)", "isotope": "14N", "quadrupole_coupling_size_MHz": 2.78, "highest_NQR_line_MHz": 2.11}, "N3": {"Vzz_1e21_V_per_m2": -1.61, "asymmetry": 0.12, "Vzz_axis": "towards a neighbouring C", "isotope": "14N", "quadrupole_coupling_size_MHz": 0.798, "highest_NQR_line_MHz": 0.623}, "H1": {"Vzz_1e21_V_per_m2": 2.86, "asymmetry": 0.09, "isotope": "2H", "quadrupole_coupling_size_MHz": 0.198, "highest_NQR_line_MHz": 0.153}, "H2": {"Vzz_1e21_V_per_m2": 2.78, "asymmetry": 0.04, "isotope": "2H", "quadrupole_coupling_size_MHz": 0.192, "highest_NQR_line_MHz": 0.146}, "H3": {"Vzz_1e21_V_per_m2": 2.79, "asymmetry": 0.05, "isotope": "2H", "quadrupole_coupling_size_MHz": 0.193, "highest_NQR_line_MHz": 0.147}, "H4": {"Vzz_1e21_V_per_m2": 2.81, "asymmetry": 0.05, "isotope": "2H", "quadrupole_coupling_size_MHz": 0.194, "highest_NQR_line_MHz": 0.148}, "H5": {"Vzz_1e21_V_per_m2": 2.72, "asymmetry": 0.02, "isotope": "2H", "quadrupole_coupling_size_MHz": 0.188, "highest_NQR_line_MHz": 0.142}, "H6": {"Vzz_1e21_V_per_m2": 2.79, "asymmetry": 0.07, "isotope": "2H", "quadrupole_coupling_size_MHz": 0.193, "highest_NQR_line_MHz": 0.148}, "H7": {"Vzz_1e21_V_per_m2": 2.88, "asymmetry": 0.04, "isotope": "2H", "quadrupole_coupling_size_MHz": 0.199, "highest_NQR_line_MHz": 0.151}, "H8": {"Vzz_1e21_V_per_m2": 2.74, "asymmetry": 0.03, "isotope": "2H", "quadrupole_coupling_size_MHz": 0.189, "highest_NQR_line_MHz": 0.143}, "H9": {"Vzz_1e21_V_per_m2": 2.73, "asymmetry": 0.04, "isotope": "2H", "quadrupole_coupling_size_MHz": 0.189, "highest_NQR_line_MHz": 0.143}, "H10": {"Vzz_1e21_V_per_m2": 2.83, "asymmetry": 0.04, "isotope": "2H", "quadrupole_coupling_size_MHz": 0.196, "highest_NQR_line_MHz": 0.149}, "H11": {"Vzz_1e21_V_per_m2": 2.82, "asymmetry": 0.07, "isotope": "2H", "quadrupole_coupling_size_MHz": 0.195, "highest_NQR_line_MHz": 0.15}, "H12": {"Vzz_1e21_V_per_m2": 2.76, "asymmetry": 0.08, "isotope": "2H", "quadrupole_coupling_size_MHz": 0.191, "highest_NQR_line_MHz": 0.147}, "H13": {"Vzz_1e21_V_per_m2": 2.77, "asymmetry": 0.06, "isotope": "2H", "quadrupole_coupling_size_MHz": 0.191, "highest_NQR_line_MHz": 0.147}, "Cr": {"Vzz_1e21_V_per_m2": 3.08, "asymmetry": 0.28, "isotope": "53Cr", "quadrupole_coupling_size_MHz": 11.2, "highest_NQR_line_MHz": 5.66}, "C1": {"Vzz_1e21_V_per_m2": 1.53, "asymmetry": 0.17}, "C2": {"Vzz_1e21_V_per_m2": -2.8, "asymmetry": 0.66}, "C3": {"Vzz_1e21_V_per_m2": -3.32, "asymmetry": 0.07}, "C4": {"Vzz_1e21_V_per_m2": -2.14, "asymmetry": 0.35}, "C5": {"Vzz_1e21_V_per_m2": 1.47, "asymmetry": 0.15}, "C6": {"Vzz_1e21_V_per_m2": 2.99, "asymmetry": 0.15}, "C7": {"Vzz_1e21_V_per_m2": -2.25, "asymmetry": 0.31}, "C8": {"Vzz_1e21_V_per_m2": -3.33, "asymmetry": 0.08}, "C9": {"Vzz_1e21_V_per_m2": 3.11, "asymmetry": 0.13}, "C10": {"Vzz_1e21_V_per_m2": 3.19, "asymmetry": 0.66}, "C11": {"Vzz_1e21_V_per_m2": 3.52, "asymmetry": 0.14}, "C12": {"Vzz_1e21_V_per_m2": 3.32, "asymmetry": 0.1}, "C13": {"Vzz_1e21_V_per_m2": 3.02, "asymmetry": 0.28}, "C14": {"Vzz_1e21_V_per_m2": 1.51, "asymmetry": 0.3}, "C15": {"Vzz_1e21_V_per_m2": 2.7, "asymmetry": 0.12}, "C16": {"Vzz_1e21_V_per_m2": 3.04, "asymmetry": 0.26}, "S1": {"Vzz_1e21_V_per_m2": 19.9, "asymmetry": 0.04, "isotope": "33S", "quadrupole_coupling_size_MHz": 33.4, "highest_NQR_line_MHz": 16.7}, "S2": {"Vzz_1e21_V_per_m2": 18.0, "asymmetry": 0.71, "isotope": "33S", "quadrupole_coupling_size_MHz": 30.2, "highest_NQR_line_MHz": 16.3}, "S3": {"Vzz_1e21_V_per_m2": 19.4, "asymmetry": 0.01, "isotope": "33S", "quadrupole_coupling_size_MHz": 32.6, "highest_NQR_line_MHz": 16.3}, "S4": {"Vzz_1e21_V_per_m2": 18.0, "asymmetry": 0.68, "isotope": "33S", "quadrupole_coupling_size_MHz": 30.1, "highest_NQR_line_MHz": 16.2}}}, "ground_state": {"method": "r²SCAN+rVV10", "program": "dft", "energy_above_hull_meV_per_atom": 215, "magnetic_order": "ferromagnetic", "kind_of_order_is_decided_in_this_method": false}, "notes_on_the_results": {"notes": ["By Löwdin's projections, N1's p orbital along the axis of Vzz holds 1.40 electrons, and the two across it 1.29 each on average; N2's p orbital along the axis of Vzz holds 1.49 electrons, and the two across it 1.21 each on average; N3's p orbital along the axis of Vzz holds 1.40 electrons, and the two across it 1.30 each on average. These counts move charge from anions to cations, so they compare only between sites with like neighbours, and to about 0.03 electron. In our tests such counts followed large changes of a gradient, but not always those of about 10%.", "The remaining notes are on the crystal's structure and ground state.", "The magnetic order is undecided, since the lowest states are too close to rank with confidence."]}, "run_times": {"this_property": ["r²SCAN+rVV10 single point with electric field gradients (73 atoms, 64 k-points, spin-polarised): 2.2 min on 16 vCPUs (Intel Xeon).", "r²SCAN+rVV10 single point (73 atoms, 64 k-points, spin-polarised): 2.6 min on 16 vCPUs (Intel Xeon).", "Together these used 77 vCPU-minutes."]}}